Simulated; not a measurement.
{"formula": "LaPd5InP2", "space_group": "P4/mmm", "property": "electric field gradients and quadrupole couplings", "method": {"name": "r²SCAN", "program": "dft", "known_error": "In our tests on 74 crystals, 83 quadrupole couplings of various elements lay typically 10% from the measured ones, and within 25% four times in five, though small ones can be far off."}, "notes": ["The gradients are for atoms at rest. Vzz is the tensor's principal value of largest size. A coupling is the size of eQVzz/h, for the isotope's tabulated quadrupole moment Q (Stone, IAEA, INDC(NDS)-0833, 2021). A site's number counts its element's sites in the structure's order.", "Spin–orbit coupling is left out, which can move the gradients at and beside In. In our tests it moved some heavy elements' by next to nothing, and Bi's in Bi₂Se₃ by over half."], "caution": "Some of these results are doubtful; see the notes after them.", "structure": {"cell": {"a": 4.185, "c": 8.65}, "sites": [["La", "1a", 0, 0, 0], ["Pd", "1d", 0.5, 0.5, 0.5], ["Pd", "4i", 0, 0.5, 0.2764], ["In", "1b", 0, 0, 0.5], ["P", "2h", 0.5, 0.5, 0.1347]], "relaxed_in": "r²SCAN", "starting_structure": "a guess, made by putting other elements into another crystal's structure, and relaxing or resizing it with learned potentials"}, "values": {"sites": {"La": {"Vzz_1e21_V_per_m2": -4.43, "asymmetry": 0.0, "isotope": "139La", "quadrupole_coupling_size_MHz": 22.1, "highest_NQR_line_MHz": 4.73}, "Pd1": {"Vzz_1e21_V_per_m2": null}, "Pd2": {"Vzz_1e21_V_per_m2": null}, "In": {"Vzz_1e21_V_per_m2": 0.47, "asymmetry": 0.0, "Vzz_axis": "along c", "isotope": "115In", "quadrupole_coupling_size_MHz": 8.79, "highest_NQR_line_MHz": 1.46}, "P": {"Vzz_1e21_V_per_m2": 7.76, "asymmetry": 0.0}}}, "ground_state": {"method": "r²SCAN", "program": "dft", "energy_above_hull_meV_per_atom": 20, "magnetic_order": "none"}, "notes_on_the_results": {"notes": ["In 10²¹ V/m², Vzz comes out as −0.56 (asymmetry 0.00) at Pd1 and −4.07 (asymmetry 0.32) at Pd2. That isn't given as a value, since it's what is left of large parts that cancel, on which our codes have disagreed.", "At In, a coarser mesh of k-points changes the gradient by 17%.", "By Löwdin's projections, In's p orbital along the axis of Vzz holds 0.71 electrons, and the two across it 0.72 each on average. These counts move charge from anions to cations, so they compare only between sites with like neighbours, and to about 0.03 electron. In our tests an imbalance of under 0.2 electron followed the gradient poorly.", "At La and P, a coarser mesh of k-points may change the gradient by up to a quarter, or by 0.04 × 10²¹ V/m² where it is small."]}, "run_times": {"this_property": ["r²SCAN single point with electric field gradients (9 atoms, 2,700 k-points): 17 s on 16 vCPUs (AMD EPYC).", "r²SCAN single point with electric field gradients (9 atoms, 1,210 k-points): 27 s on 4 vCPUs (AMD EPYC).", "r²SCAN single point (9 atoms, 576 k-points): 23 s on 4 vCPUs (AMD EPYC).", "Together these used 7.9 vCPU-minutes."]}}